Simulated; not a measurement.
{"formula": "RbTaH2Cl8", "space_group": "P-1", "property": "electric field gradients and quadrupole couplings", "method": {"name": "r²SCAN+rVV10", "program": "dft", "known_error": "In our tests on 74 crystals, 83 quadrupole couplings of various elements lay typically 10% from the measured ones, and within 25% four times in five, though small ones can be far off."}, "notes": ["The gradients are for atoms at rest. Vzz is the tensor's principal value of largest size. A coupling is the size of eQVzz/h, for the isotope's tabulated quadrupole moment Q (Stone, IAEA, INDC(NDS)-0833, 2021). A site's number counts its element's sites in the structure's order.", "Spin–orbit coupling is left out, which can move the gradients at and beside Ta. In our tests it moved some heavy elements' by next to nothing, and Bi's in Bi₂Se₃ by over half.", "Our tests had no ²H.", "The remaining notes are on the crystal's structure and ground state.", "The gap of a halide in r²SCAN+rVV10 is typically 25 to 35% too narrow, by our tests."], "caution": "Some of these results are doubtful; see the notes after them.", "structure": {"cell": {"a": 6.18, "b": 6.574, "c": 8.081, "alpha": 75.19, "beta": 77.91, "gamma": 85.87}, "sites": [["Rb", "1a", 0, 0, 0], ["Ta", "1g", 0, 0.5, 0.5], ["H", "2i", 0.4294, 0.2902, 0.1895], ["Cl", "2i", 0.0563, 0.526, 0.7743], ["Cl", "2i", 0.1807, 0.8211, 0.3682], ["Cl", "2i", 0.3399, 0.3134, 0.4599], ["Cl", "2i", 0.4866, 0.2327, 0.043]], "relaxed_in": "r²SCAN+rVV10", "starting_structure": "a calculated one from the Alexandria database"}, "values": {"sites": {"Rb": {"Vzz_1e21_V_per_m2": -2.95, "asymmetry": 0.45, "isotope": "87Rb", "quadrupole_coupling_size_MHz": 9.53, "highest_NQR_line_MHz": 4.93}, "Ta": {"Vzz_1e21_V_per_m2": -3.2, "asymmetry": 0.94, "isotope": "181Ta", "quadrupole_coupling_size_MHz": 245, "highest_NQR_line_MHz": 47.6}, "H": {"Vzz_1e21_V_per_m2": 2.17, "asymmetry": 0.01, "isotope": "2H", "quadrupole_coupling_size_MHz": 0.15, "highest_NQR_line_MHz": 0.113}, "Cl1": {"Vzz_1e21_V_per_m2": 8.35, "asymmetry": 0.16, "Vzz_axis": "towards a neighbouring Ta", "isotope": "35Cl", "quadrupole_coupling_size_MHz": 16.5, "highest_NQR_line_MHz": 8.28}, "Cl2": {"Vzz_1e21_V_per_m2": 8.08, "asymmetry": 0.18, "Vzz_axis": "towards a neighbouring Ta", "isotope": "35Cl", "quadrupole_coupling_size_MHz": 16.0, "highest_NQR_line_MHz": 8.02}, "Cl3": {"Vzz_1e21_V_per_m2": 8.06, "asymmetry": 0.53, "Vzz_axis": "towards a neighbouring Ta", "isotope": "35Cl", "quadrupole_coupling_size_MHz": 15.9, "highest_NQR_line_MHz": 8.33}, "Cl4": {"Vzz_1e21_V_per_m2": 28.5, "asymmetry": 0.13, "Vzz_axis": "towards a neighbouring H", "isotope": "35Cl", "quadrupole_coupling_size_MHz": 56.2, "highest_NQR_line_MHz": 28.2}}}, "ground_state": {"method": "r²SCAN+rVV10", "program": "dft", "energy_above_hull_meV_per_atom": 27, "magnetic_order": "none"}, "notes_on_the_results": {"notes": ["By Löwdin's projections, Cl1's p orbital along the axis of Vzz holds 1.70 electrons, and the two across it 1.85 each on average; Cl2's p orbital along the axis of Vzz holds 1.70 electrons, and the two across it 1.84 each on average; Cl4's p orbital along the axis of Vzz holds 1.41 electrons, and the two across it 1.98 each on average. These counts move charge from anions to cations, so they compare only between sites with like neighbours, and to about 0.03 electron. In our tests such counts followed large changes of a gradient, but not always those of about 10%.", "Where the asymmetry is near 1, Vzz's sign and axis say little.", "The remaining notes are on the crystal's structure and ground state.", "The crystal's strongest bonds, judged by their lengths, formed layers before its relaxation, and now form a three-dimensional network."]}, "run_times": {"this_property": ["r²SCAN+rVV10 single point with electric field gradients (12 atoms, 120 k-points): 13 s on 16 vCPUs (Intel Xeon).", "r²SCAN+rVV10 single point (12 atoms, 120 k-points): 12 s on 16 vCPUs (Intel Xeon).", "Together these used 6.7 vCPU-minutes."]}}